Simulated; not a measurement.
{"formula": "NaBS2O8", "space_group": "P2/c", "property": "lattice thermal conductivity", "of": {"temperature_K": 300}, "method": {"name": "the phonons' Boltzmann equation with three-phonon, four-phonon and isotope scattering, and wave-like tunnelling between branches, on forces from r²SCAN", "program": "The DFT code, and phono3py 4.13, with our own scripts for the force constants, the four-phonon rates and the isotopes' scattering", "known_error": "In our test of r²SCAN near 300 K on 44 crystals that are bonded in three dimensions, it lay typically 13% above single crystals' measured values and 50% above polycrystals', and one in ten was off by a factor of 2. Our first tests had four-phonon rates from the quartic constants alone. With this record's method, on r²SCAN's or r²SCAN+rVV10's forces from the DFT code, 68 crystals' conductivities near 300 K lay a median of 12% above their measured values, and missed them by a factor of 1.3 on average. Most of those have no molecular ion."}, "notes": ["The crystal is taken as perfectly ordered, and any mixing of its elements on one kind of site, as in a solid solution, would usually lower the conductivity, and greatly if their masses differ widely.", "The conductivity is a mean over directions, for the perfect lattice as it is at 0 K, whether or not that survives to this temperature.", "The force constants were fitted to the forces in 70 randomly displaced supercells, with Born charges found by perturbation theory with r²SCAN.", "The strongest bonds set the cubic forces' share, which says little of a loosely held atom.", "The carriers' medians are weighted by the heat that each mode carries, and that of the free path needn't be the product of the other two. These medians follow whichever modes still carry the heat, so more scattering can raise them.", "The carriers' speed along a direction is only its part that way, and the figures that name no direction are of the mean.", "Branches are counted from the lowest at each wavevector.", "The phonons' mesh has 225 wavevectors, and a listed mode's share of the heat is that of all its equivalent wavevectors together. The modes nearest Γ also stand for the longer waves that the mesh misses, so their shares, and those of the lowest frequencies, depend on the mesh. The four-phonon rates are sampled at random, so the lifetime and share of a mode that is scattered mostly that way can be far off.", "Tunnelling between branches is in the conductivity, and is left out of the shares of the heat and of the medians.", "An element's sites are numbered in the order in which the structure lists them.", "Wavevectors q are in the reciprocal axes of the conventional cell.", "The remaining notes are on the crystal's structure and ground state.", "The gap in r²SCAN is typically 20 to 30% too narrow, by our tests."], "values": {"conductivity_W_per_m_K": 1.5, "conductivity_by_axis_W_per_m_K": {"a": 0.88, "b": 0.94, "c": 2.9}, "principal_conductivities_W_per_m_K": [0.71, 0.94, 2.9], "isotopically_pure_conductivity_W_per_m_K": 1.5, "conductivity_in_100_nm_grains_W_per_m_K": 1.4, "conductivity_by_axis_within_one_100_nm_grain_W_per_m_K": {"a": 0.79, "b": 0.84, "c": 2.8}, "frequency_below_which_heat_is_carried_in_100_nm_grains_cm-1": {"50%": 87, "90%": 648}, "percent_of_heat_by_the_lowest_three_branches_in_100_nm_grains": 35, "lattice_thermal_diffusivity_mm2_per_s": 0.78, "isochoric_heat_capacity_MJ_per_m3_K": 1.94, "heat_carriers": {"median_free_path_nm": 3.3, "median_speed_km_per_s": 2.3, "median_lifetime_ps": 1.6, "percent_of_heat_capacity_that_carries_half_the_heat": 4.4}, "heat_carriers_along_the_best_direction": {"median_speed_km_per_s": 2.3, "median_lifetime_ps": 1.1, "percent_of_heat_capacity_that_carries_half_the_heat": 4.8}, "heat_carriers_along_the_worst_direction": {"median_speed_km_per_s": 1.7, "median_lifetime_ps": 3.5, "percent_of_heat_capacity_that_carries_half_the_heat": 0.31}, "frequency_below_which_heat_is_carried_cm-1": {"50%": 77, "90%": 637}, "percent_of_heat_by_frequency_cm-1": {"0 to 100": 56, "100 to 200": 5, "200 to 300": 11, "300 to 400": 3, "400 to 500": 5, "500 to 600": 7, "600 to 700": 6, "700 to 800": 1, "800 to 900": 1, "over 900": 5}, "percent_of_heat_by_branch": {"1": 16, "2": 13, "3": 10, "4": 9, "5": 6, "6": 2, "7 to 72": 45}, "modes_that_carry_the_most_heat": [{"branch": 1, "at": "q = (1/9, 1/5, 0)", "equivalent_wavevectors": 4, "frequency_cm-1": 22, "speed_km_per_s": 2.1, "lifetime_ps": 18, "percent_of_heat": 2.7}, {"branch": 3, "at": "q = (1/9, 0, 0)", "equivalent_wavevectors": 2, "frequency_cm-1": 26, "speed_km_per_s": 3.6, "lifetime_ps": 12, "percent_of_heat": 2.4}, {"branch": 3, "at": "q = (0, 1/5, 0)", "equivalent_wavevectors": 2, "frequency_cm-1": 39, "speed_km_per_s": 4.2, "lifetime_ps": 6.1, "percent_of_heat": 2.2}, {"branch": 2, "at": "q = (1/9, 0, 0)", "equivalent_wavevectors": 2, "frequency_cm-1": 19, "speed_km_per_s": 2.7, "lifetime_ps": 19, "percent_of_heat": 2.0}, {"branch": 2, "at": "q = (1/9, 1/5, −1/5)", "equivalent_wavevectors": 4, "frequency_cm-1": 41, "speed_km_per_s": 3.1, "lifetime_ps": 5.9, "percent_of_heat": 1.8}, {"branch": 3, "at": "q = (0, 0, 1/5)", "equivalent_wavevectors": 2, "frequency_cm-1": 58, "speed_km_per_s": 5.5, "lifetime_ps": 3.0, "percent_of_heat": 1.7}, {"branch": 1, "at": "q = (0, 1/5, 0)", "equivalent_wavevectors": 2, "frequency_cm-1": 20, "speed_km_per_s": 2.3, "lifetime_ps": 14, "percent_of_heat": 1.5}, {"branch": 1, "at": "q = (0, 1/5, 1/5)", "equivalent_wavevectors": 4, "frequency_cm-1": 30, "speed_km_per_s": 2.7, "lifetime_ps": 5.0, "percent_of_heat": 1.1}], "heat_capacity_weighted_anharmonic_linewidth_percent_of_frequency": 3.9, "cubic_forces_at_classical_thermal_displacements_percent_of_harmonic": 13, "four_phonon_percent_of_heat_carrying_phonons_scattering": 16, "tunnelling_percent_of_conductivity": 19}, "structure": {"cell": {"a": 5.513, "b": 7.535, "c": 7.77, "beta": 108.78}, "sites": [["Na", "2e", 0, 0.066, 0.25], ["B", "2f", 0.5, 0.5457, 0.25], ["S", "4g", 0.3685, 0.2746, 0.0051], ["O", "4g", 0.1628, 0.1535, 0.9927], ["O", "4g", 0.3224, 0.4422, 0.1038], ["O", "4g", 0.3257, 0.3406, 0.8111], ["O", "4g", 0.3747, 0.2121, 0.4131]], "relaxed_in": "r²SCAN", "starting_structure": "a calculated one from the Materials Project"}, "ground_state": {"method": "r²SCAN", "program": "dft", "energy_above_hull_meV_per_atom": 0, "magnetic_order": "none"}, "notes_on_the_results": {"notes": ["The isotopes' scattering is by Tamura's formula, with each atom's density of modes from our own sum over 13,888 wavevectors, in place of phono3py's widths.", "The four-phonon rates are our own sum of the golden rule. Beside the quartic constants, their amplitude has the cubic ones in second order, which cancel much of the quartic term where stiff bonds swing.", "Resonances, which the three-phonon rates already count, are subtracted from the four-phonon ones, and a rate that then falls below zero is set to zero.", "The direction of the lowest principal value lies 2° from the normal to b and c.", "The conductivity would be 17% higher without four-phonon scattering, and unchanged in the relaxation-time approximation.", "Our own correction for the longest sound waves, which phono3py's mesh samples poorly, gives 8% of the conductivity.", "The grains' walls are taken to scatter every phonon. The conductivity in grains includes 0.29 W/(m K) of tunnelling, which was calculated again with the walls' scattering added to the modes' widths. The values by axis within one grain include tunnelling.", "Tunnelling isn't calculated again for the mean values without four-phonon scattering and with one isotope of each element, but is held at 0.29 W/(m K).", "By the fitted force constants, the lowest optical mode at Γ is 50 cm⁻¹, with 89% of its kinetic energy on O (45% on O3 and 24% on O2); and the lowest mode of the waves that double the cell, at q = (0, 1/2, 0), is 40 cm⁻¹, with 66% of its kinetic energy on O (29% on O3 and 17% on O1) and 25% on S. A mode can be low because its atoms are heavy, so these shares needn't show which atom is held most loosely.", "A separate calculation of its harmonic spectrum, by frozen waves, found no imaginary mode at its own wavevectors."]}, "run_times": {"this_property": ["Drawing of randomly displaced supercells: 3 s on 4 vCPUs (AMD EPYC).", "r²SCAN single point, 74 runs: from 5 s (72 atoms, 6 k-points) to 20 s (120 atoms, 6 k-points) on 16 vCPUs, summing to 15 min.", "r²SCAN DFPT permittivity and Born charges with their ground state (24 atoms, 36 k-points, further k-points of its own for the field's response): 16 s on 16 vCPUs (AMD EPYC).", "phono3py and our own script, phonon Boltzmann transport with three-phonon scattering and randomly sampled four-phonon processes, after a fit of force constants to given forces (24 atoms, 225 three-phonon q-points): 15 min on 16 vCPUs (AMD EPYC).", "Together these used 8.1 vCPU-hours."]}}